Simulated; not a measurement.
{"formula": "SiP2O7", "space_group": "Pa-3", "property": "a first look at the phonon spectrum and its stability", "method": {"name": "harmonic phonons in a learned potential, starting from the crystal as relaxed in r²SCAN", "program": "the learned potential PET-OMat", "settings": {"potential": "PET-OMat"}, "run_in": "PET-OMat", "by_quantity": ["highest phonon at Γ without LO–TO splitting: PET-OMat, harmonic, on a structure that the potential relaxed and DFT didn't"], "in_general": "The potential, and not DFT, relaxes the crystal. Force constants come from moving each atom in a supercell. A potential has no electric fields or spins, so the LO–TO splitting is missing. In PET-MAD, 14 of 217 non-magnetic crystals known at room temperature have imaginary modes, and nine in ten of the stable ones' entropies lie within 8% of measured ones (CRC Handbook; Robie and Hemingway, 1995). The potential gives the forces, and no DFT is run. Our own scripts relax the crystal, and find the force constants and frequencies at the calculated wavevectors. phonopy interpolates, and the scripts sum over its modes.", "caveats": ["This is the small average cell, with straight P–O–P links. The real cubic crystal has a cell 27 times as large, in which most are bent."]}, "notes": ["Dispersion: the lowest and highest modes' frequencies in cm⁻¹ along three lines from Γ, in the reciprocal axes of the conventional cell, up to the wave that doubles the primitive cell. A point with * is interpolated."], "caution": "Some of these results are doubtful; see the notes after them.", "values": {"has_no_imaginary_phonon_by_a_learned_potential": false, "lowest_optical_phonon_at_Γ_(negative_if_imaginary)_by_a_learned_potential_in_cm⁻¹": 88, "highest_phonon_at_Γ_without_the_LO_shift_by_a_learned_potential_in_cm⁻¹": 1306, "lowest_phonon_among_the_waves_that_double_the_cell_(negative_if_imaginary)_by_a_learned_potential_in_cm⁻¹": -73, "most_imaginary_phonon_(negative_or_0_if_there_is_none)_by_a_learned_potential_in_cm⁻¹": -73, "top_of_the_phonon_spectrum_by_a_learned_potential_in_cm⁻¹": 1316, "mean_phonon_frequency_by_a_learned_potential_in_cm⁻¹": null, "ratio_of_the_lowest_phonon_gap's_upper_edge_to_its_lower_(1_if_there_is_no_gap)_by_a_learned_potential": null, "zero-point_energy_by_a_learned_potential_in_meV_per_atom": null, "vibrational_entropy_at_298_K_by_a_learned_potential_in_J/(K·mol_of_atoms)": null, "harmonic_heat_capacity_at_298_K_by_a_learned_potential_in_J/(K·mol_of_atoms)": null}, "structure": {"cell": {"a": 7.66}, "sites": [["Si", "4a", 0, 0, 0], ["P", "8c", 0.3805, 0.3805, 0.3805], ["O", "4b", 0.5, 0.5, 0.5], ["O", "24d", 0.0612, 0.6943, 0.3971]], "relaxed_in": "r²SCAN", "starting_structure": "a calculated one from the Materials Project"}, "notes_on_the_results": {"notes": ["Harmonic phonons in the learned potential PET-OMat, which learned PBE, from moving each atom in a supercell at least 15 Å across. The potential itself relaxed the crystal, to 11.56 Å³ per atom, and every value here is for that structure, which DFT didn't relax. The potential has no electric fields, so a polar insulator's LO–TO splitting is missing, and the top of its spectrum may be too low.", "Stability: there are imaginary modes at 3 of the 4 wavevectors that were calculated. The lowest mode is 73i cm⁻¹ at R. It has 91% of its kinetic energy on O. O moves furthest. So in this potential the crystal would distort at 0 K. A potential can invent such a mode, and only DFT can settle it.", "At Γ the optical modes are at 88 (×2), 93 (×3), 108 (×3), 110, 129 (×3), 181, 197 (×3), 217 (×3), 228 (×2), 236, 239 (×2), 257 (×3), 259 (×3), 314 (×3), 349 (×3), 357 (×3), 365 (×3), 367, 378 (×2), 382 (×2), 387 (×3), 412 (×3), 416 (×2), 419, 419 (×3), 420 (×3), 423 (×3), 527 (×2), 542 (×3), 556 (×3), 587, 606 (×3), 630 (×3), 641 (×2), 656 (×3), 678, 696 (×3), 1016 (×3), 1018, 1093 (×2), 1096 (×3), 1144 (×3), 1152 (×3), 1158 (×3), 1158 (×2), 1158, 1167 (×3), 1201 and 1306 (×3) cm⁻¹. The whole spectrum's top is 1316 cm⁻¹.", "On the zone's boundary, where a wave doubles the cell, the lowest mode at each point is 73i cm⁻¹ at R, 57i cm⁻¹ at M and 51i cm⁻¹ at X.", "The following don't count as values, since they need every mode to be real. With every imaginary mode, which is 2.4% of all, taken as a real one of the same size, the sums over the zone give a mean frequency of 550 cm⁻¹, a zero-point energy of 102.2 meV per atom, and at 298 K an entropy of 14.6 and a heat capacity of 15.2 J/(K·mol of atoms). The lowest gap in the spectrum runs from 565 to 571 cm⁻¹.", "Along (ζ, 0, 0), ζ = 0: 0 (×3), 88 (×2), 93 (×3), 108 (×3), 110, 129 (×3), 181, 197 (×3), 217 (×3), 228 (×2), 236, 239 (×2), 257 (×3), 259 (×3), 314 (×3), …, 1158 (×3), 1158 (×3), 1167 (×3), 1201, 1306 (×3); ζ = 1/4*: 48i, 28, 44, 70, 77, 78, 95, 99, 104, 106, 113, 120, 140, 142, 147, …, 1170, 1176, 1226, 1306 (×2), 1316; ζ = 3/8*: 61i, 10i, 29, 65, 69, 90, 92, 105, 108 (×2), 114, 133, 138, 141, 160, 163, …, 1178, 1182, 1259, 1307 (×2), 1312; ζ = 1/2: 51i (×2), 39 (×2), 89 (×2), 105 (×2), 111 (×2), 122 (×2), 123 (×2), 165 (×2), 176 (×2), 188 (×2), 211 (×2), 236 (×2), 250 (×2), 255 (×2), 295 (×4), …, 1161 (×2), 1164 (×2), 1183 (×2), 1292 (×2), 1307 (×2).", "Along (ζ, ζ, 0), ζ = 0: as above; ζ = 1/4*: 61i, 42i, 14i, 50, 74, 84, 85, 93, 94, 108, 117, 131, 140, 145, 168, …, 1177, 1245, 1307, 1312, 1312; ζ = 3/8*: 69i, 56i, 54i, 26, 31, 62, 68, 77, 114, 127, 130, 136, 141, 147, 166, …, 1180, 1283, 1307, 1308, 1308; ζ = 1/2: 57i (×4), 49 (×4), 129 (×4), 164 (×4), 186 (×4), 233 (×4), 256 (×4), 288 (×4), 310 (×4), 331 (×4), 339 (×4), 367 (×4), 389 (×4), 403 (×4), 425 (×4), …, 1132 (×4), 1142 (×4), 1160 (×4), 1177 (×4), 1304 (×4).", "Along (ζ, ζ, ζ), ζ = 0: as above; ζ = 1/4*: 51i, 26i (×2), 26, 32 (×2), 77, 94, 108 (×2), 118 (×2), 140 (×2), 175, 193 (×2), 194, 201 (×2), 208, 221 (×2), …, 1176 (×2), 1179, 1259, 1309 (×2), 1311; ζ = 1/2: 73i (×4), 97 (×4), 107 (×4), 153 (×4), 182 (×4), 232 (×4), 266 (×4), 273 (×4), 326 (×4), 348 (×4), 352 (×4), 356 (×4), 389 (×4), 390 (×4), 416 (×4), …, 1131 (×4), 1153 (×4), 1160 (×4), 1184 (×4), 1301 (×4)."], "on_the_method": {"caveats": ["Stability: there are imaginary modes at 3 of the 4 wavevectors that were calculated.", "The following don't count as values, since they need every mode to be real. With every imaginary mode, which is 2.4% of all, taken as a real one of the same size, the sums over the zone give a mean frequency of 550 cm⁻¹, a zero-point energy of 102.2 meV per atom, and at 298 K an entropy of 14.6 and a heat capacity of 15.2 J/(K·mol of atoms)."]}}, "run_times": {"this_calculation": ["The learned potential PET-OMat, relaxation, and finite-displacement phonons in a supercell (320 atoms, 240 displacements): 83 s on 16 vCPUs (AMD EPYC).", "phonopy, phonon spectrum and thermal properties from given force constants (40 atoms): 2 s on 4 vCPUs (AMD EPYC).", "phonopy, phonon dispersion from given force constants (40 atoms): 2 s on 4 vCPUs (AMD EPYC).", "Together these used 22 vCPU-minutes."]}}